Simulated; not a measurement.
{"formula": "YSF", "space_group": "R-3m", "property": "electric field gradients and quadrupole couplings", "method": {"name": "r²SCAN", "program": "dft", "known_error": "In our tests on 74 crystals, 83 quadrupole couplings of various elements lay typically 10% from the measured ones, and within 25% four times in five, though small ones can be far off."}, "notes": ["The gradients are for atoms at rest. Vzz is the tensor's principal value of largest size. A coupling is the size of eQVzz/h, for the isotope's tabulated quadrupole moment Q (Stone, IAEA, INDC(NDS)-0833, 2021). A site's number counts its element's sites in the structure's order.", "The remaining notes are on the crystal's structure and ground state.", "The gap in r²SCAN is typically 20 to 30% too narrow, by our tests."], "caution": "The crystal's structure or ground state is in some doubt; see the notes after the results.", "structure": {"cell": {"a": 3.998, "c": 25.362}, "sites": [["Y", "3a", 0, 0, 0], ["Y", "3b", 0, 0, 0.5], ["S", "6c", 0, 0, 0.1088], ["F", "6c", 0, 0, 0.3198]], "relaxed_in": "r²SCAN", "starting_structure": "a calculated one from the Open Quantum Materials Database"}, "values": {"sites": {"Y1": {"Vzz_1e21_V_per_m2": 3.96, "asymmetry": 0.0}, "Y2": {"Vzz_1e21_V_per_m2": 1.5, "asymmetry": 0.0}, "S": {"Vzz_1e21_V_per_m2": 1.25, "asymmetry": 0.0, "Vzz_axis": "along c (towards a neighbouring Y)", "isotope": "33S", "quadrupole_coupling_size_MHz": 2.1, "highest_NQR_line_MHz": 1.05}, "F": {"Vzz_1e21_V_per_m2": -2.13, "asymmetry": 0.0}}}, "ground_state": {"method": "r²SCAN", "program": "dft", "energy_above_hull_meV_per_atom": 32, "magnetic_order": "none"}, "notes_on_the_results": {"notes": ["By Löwdin's projections, S's p orbital along the axis of Vzz holds 1.60 electrons, and the two across it 1.64 each on average. These counts move charge from anions to cations, so they compare only between sites with like neighbours, and to about 0.03 electron. In our tests an imbalance of under 0.2 electron followed the gradient poorly.", "The remaining notes are on the crystal's structure and ground state.", "The crystal lies 32 meV per atom above another structure of this formula, one from the Materials Project in space group P4/nmm."]}, "run_times": {"this_property": ["r²SCAN single point with electric field gradients (6 atoms, 392 k-points): 7 s on 4 vCPUs (Intel Xeon).", "r²SCAN single point (6 atoms, 392 k-points): 13 s on 4 vCPUs (Intel Xeon).", "Together these used 80 vCPU-seconds."]}}